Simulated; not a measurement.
{"formula": "Nb3V3Sn2", "space_group": "R32", "property": "relaxed structure and formation energy", "method": {"name": "r²SCAN", "program": "dft", "known_error": "On magnetic metals in our tests, it missed measured formation enthalpies by 0.08 eV per atom and volumes by 2% on average. Its competing phases and elements may have used any of our builds. Put on one zero, their energies agreed within 0.13 meV per atom in nine of ten, but about one magnetic run in fifty ended in another state."}, "notes": ["A learned potential took the relaxation's first steps, and DFT finished it. No distortion of lower symmetry was looked for, except any that an order of spins or orbitals brings, so the crystal may be unstable against one.", "The values with spin–orbit coupling rest on a further run, with no atom moved and the spins started along c. All the others leave it out.", "The hull is built from a list of measured and predicted phases of these elements, in the same method. Most of those were relaxed by a learned potential and then loosely by DFT, which in a few left the potential's cell as it was.", "In our tests the cohesive energies of 22 transition metals missed by 0.4 eV per atom on average, and a compound carries its elements' errors in proportion.", "The states at the Fermi level are averaged over about 0.1 eV.", "The formation energy is relative to bcc Nb, bcc V and grey Sn.", "Our list of phases has no other structure of this formula, so none was compared.", "r²SCAN puts grey tin, the reference for Sn, about 0.1 eV per atom too far below white tin, the metal (against the real difference in Mehl et al., arXiv:2010.07168). So a metal's formation energy can be about 0.1 eV too high for each Sn atom, as our fit to measured intermetallics also finds, with a wide scatter. That changes its energy above the hull only where elemental Sn is a competing phase.", "r²SCAN can give a metal moments that are too large, or that the real one lacks, and can choose the wrong order."], "structure": {"cell": {"a": 7.328, "c": 8.853}, "sites": [["Nb", "9d", 0.2456, 0, 0], ["V", "9e", 0.7358, 0, 0.5], ["Sn", "6c", 0, 0, 0.261]], "relaxed_in": "r²SCAN", "before_relaxation": {"source": "a calculated one from the Open Quantum Materials Database", "space_group": "R32", "cell": {"a": 7.36, "c": 8.747}, "sites": [["Nb", "9d", 0.2456, 0, 0], ["V", "9e", 0.73, 0, 0.5], ["Sn", "6c", 0, 0, 0.2669]]}}, "values": {"formation_energy_eV_per_atom": -0.145, "energy_above_hull_meV_per_atom": 42, "cohesive_energy_eV_per_atom": 5.12, "band_gap_eV": 0.0, "states_at_fermi_level_per_eV_per_atom": 0.76, "unenhanced_sommerfeld_coefficient_mJ_per_K2_per_mol_of_atoms": 1.79, "density_g_per_cm3": 8.1, "volume_Å3_per_atom": 17.15, "magnetic_order": "ferromagnetic", "kind_of_order_is_decided_in_this_method": true, "net_moment_μB_per_formula_unit": 2.44, "formation_energy_with_spin_orbit_eV_per_atom": -0.146, "band_gap_with_spin_orbit_eV": 0.0, "states_at_fermi_level_with_spin_orbit_per_eV_per_atom": 0.76, "dimensions_of_bonding": 3, "is_polar": false, "nearest_neighbours_Å": {"Nb–V": 2.58, "V–Sn": 2.86}, "neighbours": {"Nb": "6 V (2 at 2.58, 2 at 3.06 and 2 at 3.22 Å, the nearest two 177° apart), 4 Sn (2 at 2.89 and 2 at 2.93 Å) and 4 Nb (2 at 3.12 and 2 at 3.15 Å)", "V": "6 Nb (2 at 2.58, 2 at 3.06 and 2 at 3.22 Å), 4 Sn (2 at 2.86 and 2 at 2.87 Å) and 4 V (2 at 3.08 and 2 at 3.35 Å)", "Sn": "6 V (3 at 2.86 and 3 at 2.87 Å) and 6 Nb (3 at 2.89 and 3 at 2.93 Å) [icosahedron]"}, "lowest_mixture_of_other_formulas": [{"formula": "Nb3Sn", "space_group": "Pm-3n", "share_of_atoms": 0.5, "formation_energy_eV_per_atom": -0.226, "structure_is_from": "the Materials Project"}, {"formula": "V3Sn", "space_group": "Pm-3n", "share_of_atoms": 0.5, "formation_energy_eV_per_atom": -0.147, "structure_is_from": "the Materials Project"}], "energy_above_that_mixture_meV_per_atom": 42}, "run_times": {"relaxation_and_ground_state": ["The learned potential PET-OMat, first guess at the structure, which DFT may not use (8 atoms): 15 s on 4 vCPUs (AMD EPYC).", "r²SCAN single point, 5 runs: from 7 s (8 atoms, 256 k-points, light settings) to 44 s (8 atoms, 256 k-points, spin-polarised, light settings) on 4 vCPUs (AMD EPYC), summing to 99 s.", "r²SCAN single point, 9 runs (spin-polarised): from 9 s (8 atoms, 686 k-points) to 83 s (16 atoms, 432 k-points) on 16 vCPUs (AMD EPYC), summing to 4.0 min.", "r²SCAN relaxation, 3 runs (spin-polarised): from 16 s (8 atoms, 275 k-points, 5 steps) to 53 s (16 atoms, 147 k-points, 5 steps) on 16 vCPUs (AMD EPYC), summing to 1.7 min.", "r²SCAN single point (16 atoms, 128 k-points, spin-polarised, light settings): 2.4 min on 16 vCPUs (AMD EPYC).", "r²SCAN single point with band energies (8 atoms, 864 k-points, bands at 182 k-points, spin-polarised): 27 s on 16 vCPUs (AMD EPYC).", "r²SCAN single point with density of states (8 atoms, 128 k-points, 1,024-point k-mesh for the density of states, spin-polarised): 15 s on 16 vCPUs (AMD EPYC).", "r²SCAN+SOC single point with density of states (8 atoms, 128 k-points, 1,024-point k-mesh for the density of states): 46 s on 16 vCPUs (AMD EPYC).", "Together these used 2.7 vCPU-hours."]}}